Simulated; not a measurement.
{"series": "On surfaces of HfF₄, Hacac hands one acac to a metal atom, and leaves with one of the surface's halogen atoms", "what_changes": "the face or the site", "about": "These values are gathered from the members' own records, and the series may have further members that aren't given here. A pair of members is compared in the methods that have both. The methods disagree on it if two put it in opposite orders, each by more than any stated margin, and it's otherwise too close to tell if one is within that margin. Signs are counted likewise. A percentage is null where the mean size is within the margin. Agreement between methods doesn't show that they're right.", "quantities": [{"quantity": "the barrier from the lowest earlier minimum on the surface to the saddle, in eV", "methods_and_checks": ["A model of a step in thermal atomic layer etching. Materials and reagents are varied systematically, so this pair needn't be a known or workable etch. A star marks what is bound to the surface. Each gas is the one written molecule, though some would condense or form dimers, as those of Al and Ga do strongly. Plane-wave PAW DFT on slabs in the DFT code, with no zero-point terms. A learned potential proposed the structures, r²SCAN+rVV10 converged them, and any other method is a single point on those. This sort missed our check against the temperatures at which chlorosilanes begin to exchange Cl for F on fluoride powders, which tests only an order. Over 14 cases, the path's highest point over the free reagent in r²SCAN+rVV10 put 16 of 22 like pairs (73%) in the measured order, where the mark was 75% and chance gives 50%. No other reagent or sort of surface was tested. Si(CH₃)₄, which doesn't react, lay above SiCl₄ on 5 of the 5 fluorides that have both values, where the mark was 5 of 6. No single step's measured barrier was found. RPBE has no dispersion term, so can put a state that dispersion binds, as it does a large adsorbed molecule, far too high. The methods' agreement is therefore also counted without it. A search with twice the effort and another seed led DFT to a highest saddle or a product over 0.1 eV lower in 8 of 28 repeated cases (by up to 1.19 eV), and to another sort of outcome in 3. On bare oxides alone, it found a lower one in 4 of 7. "], "members": [{"member": "HfF₄(-111)", "note": "F* + Hacac → acac* + HF. acac is acetylacetonate. H goes to a terminal F of the same Hf atom.", "r²SCAN+rVV10": 0.89, "HSE06-D3(BJ)": 0.94, "rev-vdW-DF2": 0.89, "RPBE": 0.71, "ωB97M-V": 0.91}, {"member": "HfF₄(100)", "note": "F* + Hacac → acac* + HF. acac is acetylacetonate. H goes to a terminal F of the same Hf atom. In r²SCAN+rVV10 this path's own products lie 0.3 eV above the saddle. Its own record lists a doubt.", "r²SCAN+rVV10": 0.64, "HSE06-D3(BJ)": 0.66, "rev-vdW-DF2": 0.6, "RPBE": 0.65, "ωB97M-V": 0.68}, {"member": "HfF₄(100) with one added HfF₄ unit", "note": "No reliable value was found."}, {"member": "amorphous HfF₄", "note": "F* + Hacac → acac* + HF. acac is acetylacetonate. H goes to a terminal F of the same Hf atom. In r²SCAN+rVV10 this path's own products lie 0.3 eV above the saddle. No path was converged up to one of its minima, so a higher saddle may lie there. Its own record lists a doubt.", "r²SCAN+rVV10": 0.76, "HSE06-D3(BJ)": 0.83, "rev-vdW-DF2": 0.77, "RPBE": 0.96, "ωB97M-V": 0.8}], "agreement": {"margin": 0.03, "all methods but RPBE": {"on_each_member's_sign": {"agree": 3, "disagree": 0}, "on_each_pair's_order": {"agree": 3, "disagree": 0}}, "all methods": {"on_each_member's_sign": {"agree": 3, "disagree": 0}, "on_each_pair's_order": {"agree": 2, "disagree": 1}}, "HSE06-D3(BJ) against r²SCAN+rVV10": {"on_each_member's_sign": {"agree": 3, "disagree": 0}, "on_each_pair's_order": {"agree": 3, "disagree": 0}, "mean_difference": 0.0467, "mean_absolute_difference_as_percent_of_the_mean_size": 6.1, "mean_absolute_difference_in_changes_between_members_as_percent_of_their_mean_size": 20.0}, "rev-vdW-DF2 against r²SCAN+rVV10": {"on_each_member's_sign": {"agree": 3, "disagree": 0}, "on_each_pair's_order": {"agree": 3, "disagree": 0}, "mean_difference": -0.01, "mean_absolute_difference_as_percent_of_the_mean_size": 2.2, "mean_absolute_difference_in_changes_between_members_as_percent_of_their_mean_size": 20.0}, "ωB97M-V against r²SCAN+rVV10": {"on_each_member's_sign": {"agree": 3, "disagree": 0}, "on_each_pair's_order": {"agree": 3, "disagree": 0}, "mean_difference": 0.0333, "mean_absolute_difference_as_percent_of_the_mean_size": 4.4, "mean_absolute_difference_in_changes_between_members_as_percent_of_their_mean_size": 8.0}, "RPBE against r²SCAN+rVV10": {"on_each_member's_sign": {"agree": 3, "disagree": 0}, "on_each_pair's_order": {"agree": 2, "disagree": 1}, "mean_difference": 0.01, "mean_absolute_difference_as_percent_of_the_mean_size": 17.0, "mean_absolute_difference_in_changes_between_members_as_percent_of_their_mean_size": 152.0}}}, {"quantity": "the saddle's energy from the gas, in eV", "methods_and_checks": ["A model of a step in thermal atomic layer etching. Materials and reagents are varied systematically, so this pair needn't be a known or workable etch. A star marks what is bound to the surface. Each gas is the one written molecule, though some would condense or form dimers, as those of Al and Ga do strongly. Plane-wave PAW DFT on slabs in the DFT code, with no zero-point terms. A learned potential proposed the structures, r²SCAN+rVV10 converged them, and any other method is a single point on those. This sort missed our check against the temperatures at which chlorosilanes begin to exchange Cl for F on fluoride powders, which tests only an order. Over 14 cases, the path's highest point over the free reagent in r²SCAN+rVV10 put 16 of 22 like pairs (73%) in the measured order, where the mark was 75% and chance gives 50%. No other reagent or sort of surface was tested. Si(CH₃)₄, which doesn't react, lay above SiCl₄ on 5 of the 5 fluorides that have both values, where the mark was 5 of 6. No single step's measured barrier was found. RPBE has no dispersion term, so can put a state that dispersion binds, as it does a large adsorbed molecule, far too high. The methods' agreement is therefore also counted without it. A search with twice the effort and another seed led DFT to a highest saddle or a product over 0.1 eV lower in 8 of 28 repeated cases (by up to 1.19 eV), and to another sort of outcome in 3. On bare oxides alone, it found a lower one in 4 of 7. "], "members": [{"member": "HfF₄(-111)", "note": "F* + Hacac → acac* + HF. acac is acetylacetonate. H goes to a terminal F of the same Hf atom.", "r²SCAN+rVV10": -0.86, "HSE06-D3(BJ)": -0.65, "rev-vdW-DF2": -0.53, "RPBE": 0.58, "ωB97M-V": -0.8}, {"member": "HfF₄(100)", "note": "F* + Hacac → acac* + HF. acac is acetylacetonate. H goes to a terminal F of the same Hf atom. In r²SCAN+rVV10 this path's own products lie 0.3 eV above the saddle. Its own record lists a doubt.", "r²SCAN+rVV10": -1.46, "HSE06-D3(BJ)": -1.24, "rev-vdW-DF2": -1.1, "RPBE": 0.27, "ωB97M-V": -1.49}, {"member": "HfF₄(100) with one added HfF₄ unit", "note": "No reliable value was found."}, {"member": "amorphous HfF₄", "note": "F* + Hacac → acac* + HF. acac is acetylacetonate. H goes to a terminal F of the same Hf atom. In r²SCAN+rVV10 this path's own products lie 0.3 eV above the saddle. No path was converged up to one of its minima, so a higher saddle may lie there. Its own record lists a doubt.", "r²SCAN+rVV10": -1.06, "HSE06-D3(BJ)": -0.86, "rev-vdW-DF2": -0.73, "RPBE": 0.49, "ωB97M-V": -1.02}], "agreement": {"margin": 0.03, "all methods but RPBE": {"on_each_member's_sign": {"agree": 3, "disagree": 0}, "on_each_pair's_order": {"agree": 3, "disagree": 0}}, "all methods": {"on_each_member's_sign": {"agree": 0, "disagree": 3}, "on_each_pair's_order": {"agree": 3, "disagree": 0}}, "HSE06-D3(BJ) against r²SCAN+rVV10": {"on_each_member's_sign": {"agree": 3, "disagree": 0}, "on_each_pair's_order": {"agree": 3, "disagree": 0}, "mean_difference": 0.21, "mean_absolute_difference_as_percent_of_the_mean_size": 18.6, "mean_absolute_difference_in_changes_between_members_as_percent_of_their_mean_size": 3.3}, "rev-vdW-DF2 against r²SCAN+rVV10": {"on_each_member's_sign": {"agree": 3, "disagree": 0}, "on_each_pair's_order": {"agree": 3, "disagree": 0}, "mean_difference": 0.34, "mean_absolute_difference_as_percent_of_the_mean_size": 30.2, "mean_absolute_difference_in_changes_between_members_as_percent_of_their_mean_size": 5.0}, "ωB97M-V against r²SCAN+rVV10": {"on_each_member's_sign": {"agree": 3, "disagree": 0}, "on_each_pair's_order": {"agree": 3, "disagree": 0}, "mean_difference": 0.0233, "mean_absolute_difference_as_percent_of_the_mean_size": 3.8, "mean_absolute_difference_in_changes_between_members_as_percent_of_their_mean_size": 15.0}, "RPBE against r²SCAN+rVV10": {"on_each_member's_sign": {"agree": 0, "disagree": 3}, "on_each_pair's_order": {"agree": 3, "disagree": 0}, "mean_difference": 1.57, "mean_absolute_difference_as_percent_of_the_mean_size": 139.6, "mean_absolute_difference_in_changes_between_members_as_percent_of_their_mean_size": 48.3}}}, {"quantity": "the adsorption energy, in eV", "methods_and_checks": ["A model of a step in thermal atomic layer etching. Materials and reagents are varied systematically, so this pair needn't be a known or workable etch. A star marks what is bound to the surface. Each gas is the one written molecule, though some would condense or form dimers, as those of Al and Ga do strongly. Plane-wave PAW DFT on slabs in the DFT code, with no zero-point terms. A learned potential proposed the structures, r²SCAN+rVV10 converged them, and any other method is a single point on those. This sort missed our check against the temperatures at which chlorosilanes begin to exchange Cl for F on fluoride powders, which tests only an order. Over 14 cases, the path's highest point over the free reagent in r²SCAN+rVV10 put 16 of 22 like pairs (73%) in the measured order, where the mark was 75% and chance gives 50%. No other reagent or sort of surface was tested. Si(CH₃)₄, which doesn't react, lay above SiCl₄ on 5 of the 5 fluorides that have both values, where the mark was 5 of 6. No single step's measured barrier was found. RPBE has no dispersion term, so can put a state that dispersion binds, as it does a large adsorbed molecule, far too high. The methods' agreement is therefore also counted without it. A search with twice the effort and another seed led DFT to a highest saddle or a product over 0.1 eV lower in 8 of 28 repeated cases (by up to 1.19 eV), and to another sort of outcome in 3. On bare oxides alone, it found a lower one in 4 of 7. "], "members": [{"member": "HfF₄(-111)", "note": "F* + Hacac → acac* + HF. acac is acetylacetonate.", "r²SCAN+rVV10": -1.75, "HSE06-D3(BJ)": -1.59, "rev-vdW-DF2": -1.42, "RPBE": -0.13, "ωB97M-V": -1.71}, {"member": "HfF₄(100)", "note": "F* + Hacac → acac* + HF. acac is acetylacetonate. Its own record lists a doubt.", "r²SCAN+rVV10": -2.1, "HSE06-D3(BJ)": -1.89, "rev-vdW-DF2": -1.7, "RPBE": -0.38, "ωB97M-V": -2.17}, {"member": "HfF₄(100) with one added HfF₄ unit", "note": "F* + Hacac → acac* + HF. acac is acetylacetonate. Its starting surface lies 0.1 eV above its lowest form. Its own record lists a doubt.", "r²SCAN+rVV10": -2.12, "HSE06-D3(BJ)": -1.88, "rev-vdW-DF2": -1.68, "RPBE": -0.06, "ωB97M-V": -2.19}, {"member": "amorphous HfF₄", "note": "F* + Hacac → acac* + HF. acac is acetylacetonate. Its own record lists a doubt.", "r²SCAN+rVV10": -1.82, "HSE06-D3(BJ)": -1.69, "rev-vdW-DF2": -1.5, "RPBE": -0.48, "ωB97M-V": -1.82}], "agreement": {"margin": 0.03, "all methods but RPBE": {"on_each_member's_sign": {"agree": 4, "disagree": 0}, "on_each_pair's_order": {"agree": 5, "disagree": 0, "too_close_to_tell": 1}}, "all methods": {"on_each_member's_sign": {"agree": 4, "disagree": 0}, "on_each_pair's_order": {"agree": 2, "disagree": 3, "too_close_to_tell": 1}}, "HSE06-D3(BJ) against r²SCAN+rVV10": {"on_each_member's_sign": {"agree": 4, "disagree": 0}, "on_each_pair's_order": {"agree": 5, "disagree": 0, "too_close_to_tell": 1}, "mean_difference": 0.185, "mean_absolute_difference_as_percent_of_the_mean_size": 9.5, "mean_absolute_difference_in_changes_between_members_as_percent_of_their_mean_size": 27.3}, "rev-vdW-DF2 against r²SCAN+rVV10": {"on_each_member's_sign": {"agree": 4, "disagree": 0}, "on_each_pair's_order": {"agree": 5, "disagree": 0, "too_close_to_tell": 1}, "mean_difference": 0.373, "mean_absolute_difference_as_percent_of_the_mean_size": 19.1, "mean_absolute_difference_in_changes_between_members_as_percent_of_their_mean_size": 30.9}, "ωB97M-V against r²SCAN+rVV10": {"on_each_member's_sign": {"agree": 4, "disagree": 0}, "on_each_pair's_order": {"agree": 5, "disagree": 0, "too_close_to_tell": 1}, "mean_difference": -0.025, "mean_absolute_difference_as_percent_of_the_mean_size": 2.3, "mean_absolute_difference_in_changes_between_members_as_percent_of_their_mean_size": 28.8}, "RPBE against r²SCAN+rVV10": {"on_each_member's_sign": {"agree": 4, "disagree": 0}, "on_each_pair's_order": {"agree": 2, "disagree": 3, "too_close_to_tell": 1}, "mean_difference": 1.69, "mean_absolute_difference_as_percent_of_the_mean_size": 86.5, "mean_absolute_difference_in_changes_between_members_as_percent_of_their_mean_size": 162.6}}}, {"quantity": "the reaction energy, in eV", "methods_and_checks": ["A model of a step in thermal atomic layer etching. Materials and reagents are varied systematically, so this pair needn't be a known or workable etch. A star marks what is bound to the surface. Each gas is the one written molecule, though some would condense or form dimers, as those of Al and Ga do strongly. Plane-wave PAW DFT on slabs in the DFT code, with no zero-point terms. A learned potential proposed the structures, r²SCAN+rVV10 converged them, and any other method is a single point on those. This sort missed our check against the temperatures at which chlorosilanes begin to exchange Cl for F on fluoride powders, which tests only an order. Over 14 cases, the path's highest point over the free reagent in r²SCAN+rVV10 put 16 of 22 like pairs (73%) in the measured order, where the mark was 75% and chance gives 50%. No other reagent or sort of surface was tested. Si(CH₃)₄, which doesn't react, lay above SiCl₄ on 5 of the 5 fluorides that have both values, where the mark was 5 of 6. No single step's measured barrier was found. RPBE has no dispersion term, so can put a state that dispersion binds, as it does a large adsorbed molecule, far too high. The methods' agreement is therefore also counted without it. A search with twice the effort and another seed led DFT to a highest saddle or a product over 0.1 eV lower in 8 of 28 repeated cases (by up to 1.19 eV), and to another sort of outcome in 3. On bare oxides alone, it found a lower one in 4 of 7. "], "members": [{"member": "HfF₄(-111)", "note": "F* + Hacac → acac* + HF. acac is acetylacetonate.", "r²SCAN+rVV10": -0.87, "HSE06-D3(BJ)": -0.9, "rev-vdW-DF2": -0.68, "RPBE": -0.02, "ωB97M-V": -0.95}, {"member": "HfF₄(100)", "note": "F* + Hacac → acac* + HF. acac is acetylacetonate. The surface after is in the lowest form that was found with the ligand on that atom, and not the path's own. Its own record lists a doubt.", "r²SCAN+rVV10": -1.25, "rev-vdW-DF2": -1.0, "RPBE": -0.09, "HSE06-D3(BJ)": -1.23, "ωB97M-V": -1.35}, {"member": "HfF₄(100) with one added HfF₄ unit", "note": "F* + Hacac → acac* + HF. acac is acetylacetonate. The surfaces before and after are each in the lowest form that was found with the ligand on that atom, and not the path's own. In that form the metal atom has moved by 1.7 Å, and the value includes that. Any moves count from a rebuilt surface, 0.09 eV below the prepared one in r²SCAN+rVV10, in which the Hf atom has 6 F as neighbours. r²SCAN+rVV10 chose those forms, and in rev-vdW-DF2, RPBE and HSE06-D3(BJ) the path's own starting surface is lower. Its own record lists a doubt.", "r²SCAN+rVV10": -1.0, "rev-vdW-DF2": -1.2, "RPBE": -1.48, "HSE06-D3(BJ)": -1.35, "ωB97M-V": -1.06}, {"member": "amorphous HfF₄", "note": "F* + Hacac → acac* + HF. acac is acetylacetonate. The surface after is in the lowest form that was found with the ligand on that atom, and not the path's own. Its own record lists a doubt.", "r²SCAN+rVV10": -0.92, "rev-vdW-DF2": -0.79, "RPBE": -0.19, "HSE06-D3(BJ)": -0.99, "ωB97M-V": -1.0}], "agreement": {"margin": 0.03, "all methods but RPBE": {"on_each_member's_sign": {"agree": 4, "disagree": 0}, "on_each_pair's_order": {"agree": 5, "disagree": 1}}, "all methods": {"on_each_member's_sign": {"agree": 3, "disagree": 0, "too_close_to_tell": 1}, "on_each_pair's_order": {"agree": 4, "disagree": 2}}, "HSE06-D3(BJ) against r²SCAN+rVV10": {"on_each_member's_sign": {"agree": 4, "disagree": 0}, "on_each_pair's_order": {"agree": 5, "disagree": 1}, "mean_difference": -0.108, "mean_absolute_difference_as_percent_of_the_mean_size": 11.6, "mean_absolute_difference_in_changes_between_members_as_percent_of_their_mean_size": 94.3}, "rev-vdW-DF2 against r²SCAN+rVV10": {"on_each_member's_sign": {"agree": 4, "disagree": 0}, "on_each_pair's_order": {"agree": 5, "disagree": 1}, "mean_difference": 0.0925, "mean_absolute_difference_as_percent_of_the_mean_size": 19.1, "mean_absolute_difference_in_changes_between_members_as_percent_of_their_mean_size": 115.6}, "ωB97M-V against r²SCAN+rVV10": {"on_each_member's_sign": {"agree": 4, "disagree": 0}, "on_each_pair's_order": {"agree": 6, "disagree": 0}, "mean_difference": -0.08, "mean_absolute_difference_as_percent_of_the_mean_size": 7.9, "mean_absolute_difference_in_changes_between_members_as_percent_of_their_mean_size": 9.8}, "RPBE against r²SCAN+rVV10": {"on_each_member's_sign": {"agree": 3, "disagree": 0, "too_close_to_tell": 1}, "on_each_pair's_order": {"agree": 4, "disagree": 2}, "mean_difference": 0.565, "mean_absolute_difference_as_percent_of_the_mean_size": 79.7, "mean_absolute_difference_in_changes_between_members_as_percent_of_their_mean_size": 413.1}}}]}